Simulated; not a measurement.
{"formula": "Pu2TcAu", "space_group": "P4/mmm", "property": "Bader charges", "method": {"name": "r²SCAN, with Bader's analysis of the density", "program": "our DFT code", "known_error": "In our tests on over 100 crystals, our DFT code's and VASP's mean charges of an element differed by 0.01 e in the median, and by about 0.3 e at most, in perchlorates, where our DFT code's match a calculation with all the electrons."}, "notes": ["A Bader charge is not an oxidation state: in a salt it's usually smaller, and in an alloy it also counts how the atoms share the space.", "Our own script averages the atoms' charges, and gives any maximum of the density on a bond between two like atoms of a non-metal or metalloid to those atoms.", "Electrons between the atoms, as in an electride, count as an atom's unless the density has a maximum there.", "The values leave out spin–orbit coupling.", "The remaining notes are on the crystal's structure and ground state.", "A partly filled 5f shell has several states in r²SCAN, and a calculation can end in one that is up to 0.1 eV per atom above the lowest, with another gap and another ranking of the magnetic orders. In our tests, r²SCAN's volumes for metals with moments on plutonium ran from 6% too small to 10% too large.", "The ground state's moments on plutonium are the spins alone, without the orbital moments that spin–orbit coupling brings. The real moments on plutonium, and their order, may be quite different, and in many such metals they vanish.", "DFT can miss strong correlation in the 5f bands of plutonium, so the real states at the Fermi level may be quite different.", "r²SCAN can give a metal moments that are too large, or that the real one lacks, and can choose the wrong order."], "caution": "The crystal's structure or ground state is in some doubt; see the notes after the results.", "structure": {"cell": {"a": 3.247, "c": 8.146}, "sites": [["Pu", "2g", 0, 0, 0.2273], ["Tc", "1c", 0.5, 0.5, 0], ["Au", "1d", 0.5, 0.5, 0.5]], "relaxed_in": "r²SCAN", "starting_structure": "a calculated one from the Alexandria database"}, "values": {"mean_charges_e": {"Pu": 0.91, "Tc": -0.9, "Au": -0.91}, "mean_basin_volumes_Å3": {"Pu": 20.5, "Tc": 20.4, "Au": 24.5}}, "ground_state": {"method": "r²SCAN", "program": "our DFT code", "energy_above_hull_meV_per_atom": 39, "magnetic_order": "ferrimagnetic"}, "notes_on_the_results": {"notes": ["The remaining notes are on the crystal's structure and ground state.", "Spin–orbit coupling takes the ground state's density of states at the Fermi level from 1.27 to 1.65 per eV per atom. So large a change may come from a sharp peak, and is then unreliable."]}, "run_times": {"this_property": ["Our DFT code, r²SCAN single point with Bader charges (4 atoms, 2,400 k-points, spin-polarised): 99 s on 4 vCPUs (Intel Xeon)."]}}